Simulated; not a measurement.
{"formula": "AlSiS3", "space_group": "P-31m", "property": "orbital make-up of the electronic states", "method": {"name": "r²SCAN+rVV10, with Löwdin's projections of the states", "program": "our DFT code", "known_error": "In our tests on 61 crystals, our DFT code and VASP agreed within 0.05 eV on a centre and 1 point on a share nine times in ten, but another choice of orbitals often changes a share by 10 to 60% of itself, and typically moves a centre by 0.1 eV, or by 0.3 for an early metal's d and 0.7 for a metal's p."}, "notes": ["Our DFT code projects the states on free atoms' orbitals, made orthogonal by Löwdin's method, and our own script averages over energy, so counts and shares are approximate.", "A shell's centre is the mean energy of the middle 80% of its filled states, over all its element's atoms, and its marks are the means around their 10% and 90% points. Its count includes its share of the bonds, so a formally empty shell has one too.", "Energies are from the valence-band top, and states are counted down to −17 eV. A shell may have gaps between its marks, so its centre is a mean and needn't be a level. Weight in a distant band can pull a mark far out, and the centre too.", "The shares of the highest filled and the lowest empty state are means over any states that are degenerate with them. Those within 0.3 eV can differ, since a flatter band nearby can outweigh that state.", "The remaining notes are on the crystal's structure and ground state.", "The gap in r²SCAN+rVV10 is typically 20 to 30% too narrow, by our tests."], "caution": "Some of these results are doubtful; see the notes after them.", "values": {"filled_shells": {"Al 3p": {"electrons_per_atom": 1.7, "centre_eV": null, "lower_mark_eV": null, "upper_mark_eV": -1.9}, "Si 3p": {"electrons_per_atom": 2.3, "centre_eV": null, "lower_mark_eV": null, "upper_mark_eV": -1.1}, "S 3p": {"electrons_per_atom": 4.6, "centre_eV": -2.92, "lower_mark_eV": -6.1, "upper_mark_eV": -1.0}}, "shares_within_0.3_eV_of_the_valence_band_top_percent": {"S 3p": 65, "Si 3p": 21, "Al 3p": 2, "the rest": 12}, "shares_within_0.3_eV_of_the_conduction_band_bottom_percent": {"Si 3p": 30, "S 3p": 19, "Al 3p": 7, "the rest": 45}, "shares_of_the_highest_filled_state_percent": {"S 3p": 66, "Si 3p": 18, "Al 3p": 3, "the rest": 13}, "shares_of_the_lowest_empty_state_percent": {"Si 3p": 34, "S 3p": 17, "Al 3p": 9, "the rest": 41}}, "structure": {"cell": {"a": 5.94, "c": 6.411}, "sites": [["Al", "2c", "1/3", "2/3", 0], ["Si", "2e", 0, 0, 0.1718], ["S", "6k", 0.3525, 0, 0.2398]], "relaxed_in": "r²SCAN+rVV10", "starting_structure": "a calculated one from the Alexandria database"}, "ground_state": {"method": "r²SCAN+rVV10", "program": "our DFT code", "energy_above_hull_meV_per_atom": 47, "magnetic_order": "none"}, "notes_on_the_results": {"notes": ["Part of Al 3p lies far down, among the s bands, which pull its lower mark down to −13.9 eV, and can pull its centre too, which comes out at −6.87 eV, so neither is given as a value.", "Part of Si 3p lies far down, among the s bands, which pull its lower mark down to −13.2 eV, and can pull its centre too, which comes out at −5.81 eV, so neither is given as a value.", "The rest of the states lies in shells that aren't named, such as most elements' outer s, or in no orbital, as between the atoms. At the conduction-band bottom it is so large that the named shells are a poor description.", "The remaining notes are on the crystal's structure and ground state.", "An estimate puts this formula's other structure higher. It rests on a stored DFT result in our DFT code's r²SCAN, shifted by a fit to the scale of our DFT code's r²SCAN+rVV10. Only the shift depends on a structure that a learned potential relaxed."]}, "run_times": {"this_property": ["Our DFT code, r²SCAN+rVV10 single point with density of states (10 atoms, 100 k-points, 1,089-point k-mesh for the density of states): 11 s on 16 vCPUs (AMD EPYC)."]}}